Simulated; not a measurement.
{"material": "amorphous Co₇₃B₂₇", "nominal_atomic_percent": {"B": 27.0, "Co": 73.0}, "how_its_cells_were_made": "The learned potential PET-OMat-S 1.0 cooled 4 melts of about 100 atoms (starting temperature 2300 to 2800 K) at 64 to 76 K/ps, with its pressure corrected to DFT's, to 45% of their starting temperature, and then to 300 K in a few ps. VASP, in r²SCAN at one k-point, with collinear spin from a ferromagnetic start, then relaxed each glass's atoms and volume at 0 K. So fast a quench leaves more disorder than a real glass has, and the composition may really crystallise or unmix.", "cell": "Number 2 of 4. One cell's values scatter about the glass's.", "atoms_in_the_cell": {"B": 27, "Co": 73}, "structure": {"method": "A learned potential's quench, relaxed in r²SCAN by VASP.", "cubic_cell_side_angstrom": 9.774, "positions_angstrom": {"B": [[7.74, 9.03, 1.27], [3.46, 2.78, 1.51], [2.63, 3.62, 7.68], [6.34, 5.92, 8.74], [0.04, 2.32, 0.16], [6.97, 7.13, 5.58], [0.29, 1.12, 8.4], [9.15, 9.28, 4.76], [1.45, 0.42, 2.52], [7.32, 1.93, 5.76], [0.52, 9.25, 8.94], [7.87, 0.22, 6.04], [2.26, 0.2, 6.01], [6.46, 4.35, 0.16], [3.36, 5.88, 3.41], [9.67, 7.86, 7.97], [6.28, 2.76, 8.97], [9.65, 6.16, 1.65], [0.01, 5.16, 4.6], [4.09, 6.39, 6.61], [3.61, 5.77, 9.73], [8.06, 2.93, 2.98], [0.77, 7.56, 2.43], [9.16, 3.78, 7.2], [2.96, 9.56, 9.73], [4.46, 3.21, 3.08], [5.0, 8.92, 3.52]], "Co": [[0.2, 4.29, 0.48], [4.89, 4.46, 8.65], [1.29, 8.26, 4.6], [6.38, 2.85, 4.0], [8.03, 5.62, 0.43], [4.98, 4.88, 4.33], [7.58, 7.1, 2.14], [6.69, 8.04, 9.52], [4.32, 2.32, 5.05], [8.32, 2.21, 8.46], [8.38, 3.63, 5.14], [2.64, 1.93, 3.16], [5.25, 6.86, 2.94], [7.91, 6.88, 8.04], [0.18, 5.62, 8.38], [6.37, 1.2, 7.39], [1.44, 8.84, 1.09], [6.0, 5.82, 6.66], [2.97, 8.16, 6.63], [3.92, 4.83, 1.9], [9.46, 1.83, 6.41], [7.16, 5.62, 4.3], [9.33, 9.21, 2.69], [0.96, 0.79, 4.48], [5.0, 1.21, 2.91], [9.16, 0.49, 0.46], [0.9, 3.02, 8.26], [5.95, 0.52, 4.96], [3.88, 4.36, 6.33], [8.56, 8.09, 6.14], [1.1, 4.44, 6.22], [4.21, 1.6, 9.72], [0.63, 9.4, 6.84], [8.24, 9.52, 8.07], [4.67, 7.04, 8.36], [4.31, 0.3, 6.57], [4.9, 7.66, 5.18], [8.58, 5.63, 6.23], [5.51, 6.17, 0.72], [5.72, 8.88, 1.68], [2.61, 5.68, 7.91], [6.53, 4.72, 2.29], [0.82, 6.88, 6.43], [2.21, 2.27, 6.04], [0.64, 3.12, 4.22], [3.48, 0.01, 1.89], [8.95, 4.69, 2.78], [6.11, 3.46, 6.37], [2.76, 4.05, 4.24], [7.93, 3.05, 0.89], [6.27, 8.54, 6.97], [9.11, 7.02, 4.05], [9.27, 7.72, 0.31], [1.89, 1.58, 0.71], [7.27, 1.06, 2.25], [2.38, 0.74, 8.08], [3.4, 9.73, 4.42], [6.68, 0.81, 9.77], [5.54, 2.86, 1.28], [7.48, 4.38, 8.12], [1.33, 5.88, 3.25], [2.72, 6.26, 5.24], [3.7, 7.72, 0.68], [7.12, 8.49, 4.0], [4.76, 9.34, 8.79], [8.38, 1.27, 4.24], [1.66, 3.83, 2.11], [4.28, 2.37, 7.62], [9.77, 1.98, 2.27], [1.72, 6.22, 0.71], [2.7, 3.91, 9.69], [2.97, 7.77, 3.02], [1.94, 7.87, 8.69]]}}, "density": {"method": "The volume that VASP's r²SCAN gave after the learned potential's quench.", "known_error": "Against 31 measured amorphous metals it was 3% high on average, and its root-mean-square error in a change was 9%.", "g_per_cm3": 8.17}}